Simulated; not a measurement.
{"formula": "ScPt6Ga", "space_group": "P4/mmm", "property": "plasma frequency and Fermi velocity", "method": {"name": "r²SCAN", "program": "The DFT code and BoltzTraP2 26.3.1", "known_error": "In our tests on 28 metals, its plasma frequencies missed the measured ones by 13% in the median and were mostly too high, most of all in the magnets Fe and FeSn, at 1.7 and 2.6 times the measured."}, "notes": ["BoltzTraP2 interpolated the bands from 168 irreducible k-points. The sums over the Fermi surface are at 300 K, without spin–orbit coupling. The plasma frequency is Drude's, unscreened. All electrons are taken to have one mean free path λ, which isn't calculated. Correlations that make electrons heavier are left out."], "values": {"plasma_frequency_eV": 4.45, "rms_fermi_velocity_1e5_m_per_s": 4.14, "resistivity_times_mean_free_path_1e-16_ohm_m2": 11.2, "lowest_plasma_frequency_eV": 4.34, "highest_plasma_frequency_eV": 4.5, "resistivity_times_mean_free_path_along_best_axis_1e-16_ohm_m2": 11.0, "resistivity_times_mean_free_path_along_worst_axis_1e-16_ohm_m2": 11.6}, "structure": {"cell": {"a": 3.956, "c": 7.845}, "sites": [["Sc", "1a", 0, 0, 0], ["Pt", "1c", 0.5, 0.5, 0], ["Pt", "1d", 0.5, 0.5, 0.5], ["Pt", "4i", 0, 0.5, 0.2544], ["Ga", "1b", 0, 0, 0.5]], "relaxed_in": "r²SCAN", "starting_structure": "a calculated one from the Alexandria database"}, "ground_state": {"method": "r²SCAN", "program": "dft", "energy_above_hull_meV_per_atom": 0, "magnetic_order": "none"}, "notes_on_the_results": {"notes": ["The plasma frequency is 4.50 eV in the ab plane and 4.34 along c, with a root mean square of 4.45. On their own k-mesh, these sums have 0.68 states per eV and atom at the Fermi level.", "The resistivity times λ is 11.0 × 10⁻¹⁶ Ω m² in the ab plane and 11.6 along c, with a harmonic mean of 11.2."]}, "run_times": {"this_property": ["r²SCAN single point with band energies, 2 runs (8 atoms, 384 k-points): 14 s (bands at 72 k-points) and 17 s (bands at 168 k-points) on 4 vCPUs (AMD EPYC).", "r²SCAN single point with band energies (8 atoms, 384 k-points, bands at 320 k-points): 12 s on 16 vCPUs (AMD EPYC).", "BoltzTraP2, band interpolation and Boltzmann transport, 2 runs (8 atoms, 8 bands): 6 s (168 irreducible k-points) and 7 s (72 irreducible k-points) on 4 vCPUs (AMD EPYC).", "Together these used 6.1 vCPU-minutes."]}}